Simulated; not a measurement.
{"formula": "CsH2PO2", "space_group": "Pnma", "property": "electric field gradients and quadrupole couplings", "method": {"name": "r²SCAN", "program": "dft", "known_error": "In our tests on 74 crystals, 83 quadrupole couplings of various elements lay typically 10% from the measured ones, and within 25% four times in five, though small ones can be far off."}, "notes": ["The gradients are for atoms at rest. Vzz is the tensor's principal value of largest size. A coupling is the size of eQVzz/h, for the isotope's tabulated quadrupole moment Q (Stone, IAEA, INDC(NDS)-0833, 2021). A site's number counts its element's sites in the structure's order.", "Our tests had no ²H. Where water or a CH₃, NH₃ or NH₄ group turns, a measured coupling is an average, and can be far smaller.", "The remaining notes are on the crystal's structure and ground state.", "The gap in r²SCAN is typically 20 to 30% too narrow, by our tests."], "structure": {"cell": {"a": 8.386, "b": 6.719, "c": 7.878}, "sites": [["Cs", "4c", 0.1317, 0.25, 0.1393], ["H", "4c", 0.2456, 0.25, 0.551], ["H", "4c", 0.4833, 0.25, 0.9424], ["P", "4c", 0.1167, 0.25, 0.6693], ["O", "8d", 0.1194, 0.057, 0.766]], "relaxed_in": "r²SCAN", "starting_structure": "a measured one from the Crystallography Open Database"}, "values": {"sites": {"Cs": {"Vzz_1e21_V_per_m2": 3.75, "asymmetry": 0.64, "isotope": "133Cs", "quadrupole_coupling_size_MHz": 0.311, "highest_NQR_line_MHz": 0.064}, "H1": {"Vzz_1e21_V_per_m2": 1.55, "asymmetry": 0.03, "isotope": "2H", "quadrupole_coupling_size_MHz": 0.107, "highest_NQR_line_MHz": 0.081}, "H2": {"Vzz_1e21_V_per_m2": 1.6, "asymmetry": 0.04, "isotope": "2H", "quadrupole_coupling_size_MHz": 0.11, "highest_NQR_line_MHz": 0.084}, "P": {"Vzz_1e21_V_per_m2": -2.24, "asymmetry": 0.32}, "O": {"Vzz_1e21_V_per_m2": 7.13, "asymmetry": 0.2, "Vzz_axis": "towards a neighbouring P", "isotope": "17O", "quadrupole_coupling_size_MHz": 4.42, "highest_NQR_line_MHz": 1.31}}}, "ground_state": {"method": "r²SCAN", "program": "dft", "energy_above_hull_meV_per_atom": 41, "magnetic_order": "none"}, "notes_on_the_results": {"notes": ["By Löwdin's projections, O's p orbital along the axis of Vzz holds 1.55 electrons, and the two across it 1.75 each on average. These counts move charge from anions to cations, so they compare only between sites with like neighbours, and to about 0.03 electron. In our tests such counts followed large changes of a gradient, but not always those of about 10%."]}, "run_times": {"this_property": ["r²SCAN single point with electric field gradients (24 atoms, 96 k-points): 7 s on 16 vCPUs (AMD EPYC).", "r²SCAN single point (24 atoms, 96 k-points): 9 s on 16 vCPUs (AMD EPYC).", "Together these used 4.3 vCPU-minutes."]}}